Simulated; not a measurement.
{"formula": "AgZn3Ga12", "space_group": "C2/m", "property": "electric field gradients and quadrupole couplings", "method": {"name": "r²SCAN", "program": "dft", "known_error": "In our tests on 74 crystals, 83 quadrupole couplings of various elements lay typically 10% from the measured ones, and within 25% four times in five, though small ones can be far off."}, "notes": ["The gradients are for atoms at rest. Vzz is the tensor's principal value of largest size. A coupling is the size of eQVzz/h, for the isotope's tabulated quadrupole moment Q (Stone, IAEA, INDC(NDS)-0833, 2021). A site's number counts its element's sites in the structure's order."], "caution": "Some of these results are doubtful; see the notes after them.", "values": {"sites": {"Ag": {"Vzz_1e21_V_per_m2": -3.96, "asymmetry": 0.53}, "Zn1": {"Vzz_1e21_V_per_m2": -2.11, "asymmetry": 0.78, "isotope": "67Zn", "quadrupole_coupling_size_MHz": 6.22, "highest_NQR_line_MHz": 1.71}, "Zn2": {"Vzz_1e21_V_per_m2": -1.68, "asymmetry": 0.5, "isotope": "67Zn", "quadrupole_coupling_size_MHz": 4.96, "highest_NQR_line_MHz": 1.42}, "Ga1": {"Vzz_1e21_V_per_m2": -6.74, "asymmetry": 0.33, "Vzz_axis": "towards a neighbouring Ag", "isotope": "69Ga", "quadrupole_coupling_size_MHz": 27.9, "highest_NQR_line_MHz": 14.2}, "Ga2": {"Vzz_1e21_V_per_m2": -3.58, "asymmetry": 0.93, "Vzz_axis": "along a (towards a neighbouring Zn)", "isotope": "69Ga", "quadrupole_coupling_size_MHz": 14.8, "highest_NQR_line_MHz": 8.39}, "Ga3": {"Vzz_1e21_V_per_m2": 2.97, "asymmetry": 0.73, "Vzz_axis": "at 90° to its shortest bond (to Zn)", "isotope": "69Ga", "quadrupole_coupling_size_MHz": 12.3, "highest_NQR_line_MHz": 6.66}, "Ga4": {"Vzz_1e21_V_per_m2": 3.18, "asymmetry": 0.69, "Vzz_axis": "at 88° to its shortest bond (to Ga)", "isotope": "69Ga", "quadrupole_coupling_size_MHz": 13.2, "highest_NQR_line_MHz": 7.08}, "Ga5": {"Vzz_1e21_V_per_m2": -3.67, "asymmetry": 0.78, "Vzz_axis": "towards a neighbouring Ga", "isotope": "69Ga", "quadrupole_coupling_size_MHz": 15.2, "highest_NQR_line_MHz": 8.32}}}, "structure": {"cell": {"a": 5.342, "b": 7.583, "c": 14.114, "beta": 100.87}, "sites": [["Ag", "2a", 0, 0, 0], ["Zn", "2d", 0, 0.5, 0.5], ["Zn", "4i", 0.6164, 0, 0.728], ["Ga", "2b", 0, 0.5, 0], ["Ga", "2c", 0, 0, 0.5], ["Ga", "4i", -0.1244, 0, 0.2576], ["Ga", "8j", 0.3102, 0.2499, 0.6186], ["Ga", "8j", 0.1864, 0.2609, 0.8759]], "relaxed_in": "r²SCAN", "starting_structure": "a calculated one from the Alexandria database"}, "ground_state": {"method": "r²SCAN", "program": "dft", "energy_above_hull_meV_per_atom": 133, "magnetic_order": "none"}, "notes_on_the_results": {"notes": ["At Ga2, a coarser mesh of k-points changes the gradient by 10%.", "At Ga3, a coarser mesh of k-points changes the gradient by 9%.", "At Ga4, a coarser mesh of k-points changes the gradient by 7%.", "By Löwdin's projections, Ga1's p orbital along the axis of Vzz holds 0.82 electrons, and the two across it 0.60 each on average; Ga2's p orbital along the axis of Vzz holds 0.84 electrons, and the two across it 0.61 each on average; Ga5's p orbital along the axis of Vzz holds 0.69 electrons, and the two across it 0.67 each on average. These counts move charge from anions to cations, so they compare only between sites with like neighbours, and to about 0.03 electron. In our tests such counts followed large changes of a gradient, but not always those of about 10%.", "At Ag, Zn1 and Zn2, a coarser mesh of k-points may change the gradient by up to a quarter, or by 0.04 × 10²¹ V/m² where it is small.", "Where the asymmetry is near 1, Vzz's sign and axis say little.", "The remaining notes are on the crystal's structure and ground state.", "The crystal's relaxation moved far from the starting structure."]}, "run_times": {"this_property": ["r²SCAN single point with electric field gradients, 2 runs (16 atoms): 22 s (297 k-points) and 43 s (720 k-points) on 16 vCPUs (Intel Xeon).", "r²SCAN single point (16 atoms, 363 k-points): 60 s on 16 vCPUs (Intel Xeon).", "Together these used 33 vCPU-minutes."]}}